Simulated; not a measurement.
{"formula": "CuAsCl", "space_group": "R-3m", "property": "effective masses", "method": {"name": "r²SCAN+rVV10 without spin–orbit coupling or phonons, as the bare bands' conductivity masses, averaged over each edge's carriers at 300 K", "program": "The DFT code and BoltzTraP2 26.3.1"}, "notes": ["A carrier's mass is the harmonic mean over directions.", "The distance to the next band is the least at one k-point, among the states within 0.1 eV of the edge.", "Coordinates of k are in the reciprocal axes of the conventional cell.", "The remaining notes are on the crystal's structure and ground state.", "r²SCAN binds monovalent Cu in halides too weakly against divalent Cu and the metal, by 0.3 to 0.5 eV for each Cu atom in our tests against measurement. So it makes the real CuCl, CuBr and CuI unstable, and halides with less Cu too stable.", "r²SCAN+rVV10 puts Cu's and Ag's filled d levels too high, so such a compound's gap is typically 1 to 2 eV too narrow, and can close."], "caution": "Some of these results are doubtful; see the notes after them.", "structure": {"cell": {"a": 3.671, "c": 31.851}, "sites": [["Cu", "6c", 0, 0, 0.0738], ["As", "6c", 0, 0, 0.1456], ["Cl", "6c", 0, 0, 0.3791]], "relaxed_in": "r²SCAN+rVV10", "starting_structure": "a calculated one from the Alexandria database"}, "values": {"electron_mass_mₑ": 0.24, "electron_masses_by_direction_mₑ": {"in the ab plane": 0.17, "along c": 1.0}, "electron_density_of_states_mass_mₑ": 0.3, "effective_density_of_conduction_states_at_300_K_per_cm3": 4e+18, "conduction_bottom_at": "zone-boundary point k = (0, 0, 1.5)", "distance_to_the_next_conduction_band_eV": 1.54, "hole_mass_mₑ": 1.0, "hole_masses_by_direction_mₑ": {"in the ab plane": 2.9, "along c": 0.44}, "hole_density_of_states_mass_mₑ": 1.7, "effective_density_of_valence_states_at_300_K_per_cm3": 5.4e+19, "valence_top_at": "zone-boundary point k = (0, 0, 1.5)", "distance_to_the_next_valence_band_eV": 0.14}, "ground_state": {"method": "r²SCAN+rVV10", "program": "dft", "energy_above_hull_meV_per_atom": 8, "magnetic_order": "none"}, "notes_on_the_results": {"notes": ["The gap of these bands, 0.29 eV, is well under HSE06's with spin–orbit coupling, 0.82, so a light band's mass is probably too light.", "The remaining notes are on the crystal's structure and ground state.", "The crystal's relaxation began in space group C2/m with 6 atoms in the primitive cell, and ended within 0.03 Å of the higher symmetry of space group R-3m.", "The crystal lies 8 meV per atom above another structure of this formula, one from our own calculations in space group P-3m1."], "on_the_method": {"known_error": "These bands' gap is far from HSE06's, which our tests don't cover, and a light band's mass can then be off by a factor of two or more."}}, "run_times": {"this_property": ["r²SCAN+rVV10 single point with band energies (6 atoms, 192 k-points, bands at 121 k-points): 11 s on 4 vCPUs (AMD EPYC).", "r²SCAN+rVV10 single point with band energies, 4 runs (6 atoms, 192 k-points): from 6 s (bands at 268 k-points) to 16 s (bands at 320 k-points) on 16 vCPUs, summing to 41 s.", "BoltzTraP2, band interpolation and Boltzmann transport (6 atoms, 6 bands, 630 irreducible k-points): 10 s on 4 vCPUs (Intel Xeon).", "Together these used 12 vCPU-minutes."]}}